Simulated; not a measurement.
{"formula": "CsTi3Bi5", "space_group": "P6/mmm", "property": "the elastic constants, and the bulk, shear and Young's moduli", "method": {"name": "small strains, starting from the crystal as relaxed in AM05", "program": "VASP 6.6.1", "run_in": "AM05", "as_run": ["VASP strained the relaxed crystal, in AM05."], "by_quantity": ["bulk modulus: AM05, Hill's mean"], "in_general": "The cell is strained slightly along each independent direction, its atoms are relaxed, and the elastic constants are read from the stresses, in the ground state's own method and magnetic order. The moduli are Hill's means for a dense polycrystal at 0 K. They say how a perfect crystal gives at first, and nothing of when it yields or breaks. Our DFT code, VASP or ABINIT gives the forces and stresses, and our own scripts fit the constants to them. Outside our DFT code they also relax the atoms, and they correct VASP's stress for its cutoff."}, "notes": ["VASP strained the relaxed crystal, in AM05."], "caution": "Some of these results are doubtful; see the notes after them.", "values": {"bulk_modulus_in_GPa": 23, "shear_modulus_in_GPa": 14, "Young's_modulus_in_GPa": 34}, "structure": {"cell": {"a": 5.731, "c": 9.825}, "sites": [["Cs", "1a", 0, 0, 0], ["Ti", "3g", 0.5, 0, 0.5], ["Bi", "1b", 0, 0, 0.5], ["Bi", "4h", "1/3", "2/3", 0.2528]], "relaxed_in": "AM05", "starting_structure": "a calculated one from the Open Quantum Materials Database"}, "notes_on_the_results": {"notes": ["Elastic constants in GPa (atoms relaxed under strains of about 2%, x along a and y in the plane of a and b): C₁₁ = 84.7, C₁₂ = 34.6, C₁₃ = 9.2, C₃₃ = 14.7, C₄₄ = 7.6.", "A polycrystal, by Hill's mean: bulk modulus 23.2 GPa, shear modulus 13.8 GPa, Young's modulus 34.5 GPa, Poisson's ratio 0.25. The crystal is so anisotropic that the mean is only a rough guide, since Reuss's and Voigt's bounds put the bulk modulus between 14.1 and 32.2 GPa and the shear modulus between 10.7 and 16.8 GPa.", "A strain moves atoms by up to 0.07 Å, so a constant may depend on the strain's size."]}, "run_times": {"this_calculation": ["The learned potential PET-OMat, finite-difference Hessian to precondition DFT's relaxation, 5 runs (9 atoms): 7 to 12 s each on 4 vCPUs (Intel Xeon), summing to 43 s.", "VASP, AM05 relaxation in a fixed cell for the elastic constants, 5 runs (9 atoms, 600 k-points): from 3.6 min (1 step) to 59 min (3 steps) on 16 vCPUs (AMD EPYC), summing to 2.0 h.", "VASP, AM05 single point for the elastic constants (9 atoms, 600 k-points): 3.0 min on 16 vCPUs (AMD EPYC).", "Together these used 33 vCPU-hours."]}}